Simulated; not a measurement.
{"formula": "Li3Mg2RuO6", "space_group": "C2/m", "property": "Mössbauer parameters", "of": {"nucleus": "99Ru"}, "method": {"name": "r²SCAN", "program": "dft", "known_error": "In our tests its isomer shifts missed 11 measured ones by 0.06 mm/s on average, of a range of 1.9."}, "notes": ["The parameters are for atoms at rest. Velocities are for the γ ray of 89.4 keV. The coupling is eQVzz, for the excited level's tabulated quadrupole moment Q of +231 mb (Stone, IAEA, INDC(NDS)-0833, 2021).", "The hyperfine field rests on the calculated magnetic order, leaves out its orbital and dipolar parts, which can be as large, and isn't given as a value. In our tests on two oxides, with parallel spins, it was 0.9 and 2.9 times the measured one.", "The isomer shift is against Ru metal, from the density at the nucleus by a straight line that is fitted to the measured shifts of 11 sites. Four of those are complex ions, which we calculated in salts of our own choice. We haven't compared this nucleus's calculated couplings with measured ones.", "The gradients are those of the magnetic state, whose order, uneven filling of the orbitals or slight distortion can give a site a gradient or an asymmetry that the structure's symmetry forbids.", "The gradient at Ru depends on how its open d shell is filled, which spin–orbit coupling, left out here, can change. In our tests on four salts of Fe with nearly degenerate d orbitals, the splittings were mostly 1.6 to 3 times too large.", "The remaining notes are on the crystal's structure and ground state.", "A non-collinear magnetic order, of which none was calculated, may be lower.", "r²SCAN can choose the wrong magnetic order, or give one to a crystal that really has none."], "caution": "The crystal's structure or ground state is in some doubt; see the notes after the results.", "values": {"sites": {"Ru": {"isomer_shift_mm_per_s": 0.08, "quadrupole_coupling_mm_per_s": 0.06, "Vzz_1e21_V_per_m2": 0.73, "asymmetry": 0.75, "Vzz_axis": "at 50° to its shortest bond (to O)", "contact_hyperfine_field_T": null}}}, "structure": {"cell": {"a": 5.128, "b": 8.882, "c": 5.101, "beta": 109.62}, "sites": [["Li", "2a", 0, 0, 0], ["Li", "4g", 0, 0.3383, 0], ["Mg", "4h", 0, 0.1669, 0.5], ["Ru", "2d", 0, 0.5, 0.5], ["O", "4i", 0.2585, 0, 0.7282], ["O", "8j", 0.2351, 0.3413, 0.7308]], "relaxed_in": "r²SCAN", "starting_structure": "a calculated one from the Alexandria database"}, "ground_state": {"method": "r²SCAN", "program": "dft", "energy_above_hull_meV_per_atom": 0, "magnetic_order": "antiferromagnetic"}, "notes_on_the_results": {"notes": ["At Ru the calculation gives a contact hyperfine field of size 49.7 T.", "By Löwdin's projections, Ru's d orbitals hold 6.00 electrons, and dxy + dx²−y² − (dxz + dyz)/2 − dz² is −0.01, with z along the axis of Vzz. These counts move charge from anions to cations, so they compare only between sites with like neighbours, and to about 0.03 electron. A positive imbalance makes Vzz more positive, but uneven p orbitals, which aren't counted, often outweigh it.", "The remaining notes are on the crystal's structure and ground state.", "Without a U, the gap in r²SCAN of a compound with moments on an open d shell can be several times too narrow.", "The ground state leaves out spin–orbit coupling, which is strong on Ru, and can change or remove the moments, and with them the order and any gap."]}, "run_times": {"this_property": ["r²SCAN single point with electric field gradients (24 atoms, 256 k-points, spin-polarised): 12 s on 16 vCPUs (AMD EPYC).", "r²SCAN single point (24 atoms, 256 k-points, spin-polarised): 21 s on 16 vCPUs (AMD EPYC).", "Together these used 8.8 vCPU-minutes."]}}